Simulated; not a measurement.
{"title": "Sb (adatom) + Ge (top layer) → Sb (top layer) + Ge (adatom), on Ge(001)-2×1, with its path", "sort": "an adatom's exchange into the top layer", "process": "epitaxy on Ge from the vapour, or its doping, pretreatment or contamination", "equation": "Sb (adatom) + Ge (top layer) → Sb (top layer) + Ge (adatom)", "surface": "Ge(001)-2×1: rows of dimers, eight to a cell. It is clean. Before the step it holds one adatom, in the lowest place that was found outside the top layer. The displaced atom ends wherever the lowest path that was found leaves it, which needn't be its own lowest place.", "series": [{"series": "an adatom's exchange into the top layer, as the dopant changes (crystal: Ge; face: (001)-2×1; cover: none)", "what_changes": "the dopant", "here": "Sb"}, {"series": "an adatom's exchange into the top layer, as the crystal changes (dopant: Sb; face: (001)-2×1; cover: none)", "what_changes": "the crystal", "here": "Ge"}], "method": {"slab": "The slab has 7 atomic layers, and was built at the bulk's r²SCAN+rVV10 lattice constants. Its lowest two layers are held, as is the underside's ending of H. The top's reconstruction and cover were chosen, and weren't tested against others. For this record DFT relaxed all but the 64 held atoms of the slab's 145 (Ge₁₁₂SbH₃₂), in a periodic cell of 16.00 by 16.00 Å at 90° (2.56 nm²) that is 25 Å high.", "dft": "Plane-wave PAW DFT in our DFT code, with a cutoff of 510 eV (around which the plane waves fade out), the single k-point (0.25, 0.25), Gaussian smearing of 0.02 eV and a dipole correction. Structures were converged on r²SCAN+rVV10's own forces, to 0.03 eV/Å unless a doubt says otherwise, by our optimiser, in which a learned potential only chooses the next point. Each energy is then a single point with a search for lower electronic states, magnetic ones included. The values in HSE06-D3(BJ), rev-vdW-DF2 and RPBE are such single points on r²SCAN+rVV10's structures, and not those methods' own minima or saddles. RPBE has no dispersion term, so can put a state that dispersion binds, as it does a large adsorbed molecule, far too high.", "search": "Paths were searched with the potential PET-MAD (PET-MAD-S 1.6, learned from r²SCAN without spin), with D3(BJ) added. It relaxed 32 chains of images to 8 given ends, and found 32 paths, repeats included. DFT's path ran on past the finished exchange, to an end that was little or no lower, and that tail is left out. 4 of the lowest paths were then tried in DFT. The record gives one that runs downhill from the gas if there is one, and otherwise the lowest, preferring those without side reactions. Each saddle has a negative curvature in DFT, and was followed down on both sides. A lower path, or another reaction altogether, may exist.", "zero_point_terms": "They are harmonic, from the vibrations of 6 atoms at and around the reacting bonds, with all the others held. Each is for r²SCAN+rVV10's own states, and needn't suit a method whose value is between others. ", "warnings": "The optimiser's points go through the program's interface for dynamics, which can warn of a trajectory's energy whenever the search jumps to an unrelated structure. A real change of electronic state at a given structure shows against its single point, and is then listed as a doubt."}, "known_errors": ["This sort of step hasn't been checked against measurements. Where 17 of our saddles' energies from the gas were set against experiments, mostly for small molecules on silicon and metals, r²SCAN+rVV10 was off by 0.38 eV on average (70% of their mean size), and too low in 16. On the same structures the error was 0.30 eV (55%) in rev-vdW-DF2, 0.28 eV (51%) in RPBE.", "In 94 random steps of this kind, a second search with two to four times the tries found a path more than 0.1 eV lower, or one with no barrier, in 6, where barriers averaged 1.0 eV. Six slower ones hadn't ended, and neither search can find a mechanism that wasn't among its routes.", "On our structures, mostly of non-metals, VASP's single points repeated 133 of r²SCAN+rVV10's barriers to 0.008 eV on average (1% of their mean size), and 159 reaction energies to 0.012 eV (1%). A finer k-mesh moved such values by under 0.01 eV on average (under 1%), and by 0.17 eV at most.", "Energies are electronic ones, extrapolated to no smearing, with no zero-point, thermal or entropy terms and no spin–orbit coupling. They hold for this slab and coverage, and the slab's size wasn't varied for this case."], "reacting_bonds": {"site_and_mechanism": "the Sb adatom takes a top Ge atom's place, and pushes it out onto the surface"}, "outcome": "Three saddles were found on the path.", "values": [{"quantity": "barrier", "definition": "The energy of saddle 1 less that of the surface before the step. It's the path's largest rise from a minimum to a later saddle.", "eV": {"r²SCAN+rVV10": 0.84, "HSE06-D3(BJ)": 0.71, "rev-vdW-DF2": 0.62, "RPBE": 0.71}, "agreement": "The slab's 3 methods with dispersion span 0.22 eV, or 26% of r²SCAN+rVV10's value.", "zero_point_term_to_add_eV": {"r²SCAN+rVV10": -0.02}}, {"quantity": "reverse barrier", "definition": "The energy of saddle 1 less that of the path's end. It's the largest such rise on the way back from the path's end.", "eV": {"r²SCAN+rVV10": 1.11, "HSE06-D3(BJ)": 0.98, "rev-vdW-DF2": 0.93, "RPBE": 1.02}, "agreement": "The slab's 3 methods with dispersion span 0.18 eV, or 16% of r²SCAN+rVV10's value.", "zero_point_term_to_add_eV": {"r²SCAN+rVV10": -0.01}}, {"quantity": "reaction energy", "definition": "The energy of the path's end less that of the surface before the step. It's negative where the step releases energy. The product is the minimum in which this path ends, and may not be the lowest.", "eV": {"r²SCAN+rVV10": -0.26, "HSE06-D3(BJ)": -0.27, "rev-vdW-DF2": -0.31, "RPBE": -0.31}, "agreement": "The slab's 3 methods with dispersion agree on the sign, and span 0.05 eV, or 19% of r²SCAN+rVV10's value. RPBE, without dispersion, has the same sign as r²SCAN+rVV10.", "zero_point_term_to_add_eV": {"r²SCAN+rVV10": 0.0}}], "rate_constants": {"about": "log₁₀ of rates in s⁻¹ over one saddle at one site, by harmonic transition-state theory. Each takes its method's energies, and r²SCAN+rVV10's quantum vibrations of the atoms that the zero-point terms cover, with those under 50 cm⁻¹ raised to that. The spread is that of the methods with dispersion. It isn't the whole error, since tunnelling, other paths, anharmonic motion and the other atoms' entropy are left out. None is given where a barrier is too low for the theory, or from a molecule that the method binds by under 3kT. They haven't been checked against measurements, and aren't rates of growth or etching.", "tables": [{"of": "From the surface before the step over saddle 1.", "rates": [{"celsius": 300, "log10_per_second": {"r²SCAN+rVV10": 5.4, "HSE06-D3(BJ)": 6.6, "rev-vdW-DF2": 7.4, "RPBE": 6.6}, "spread_in_decades": 2.0}, {"celsius": 400, "log10_per_second": {"r²SCAN+rVV10": 6.5, "HSE06-D3(BJ)": 7.5, "rev-vdW-DF2": 8.2, "RPBE": 7.5}, "spread_in_decades": 1.7}, {"celsius": 500, "log10_per_second": {"r²SCAN+rVV10": 7.3, "HSE06-D3(BJ)": 8.2, "rev-vdW-DF2": 8.8, "RPBE": 8.2}, "spread_in_decades": 1.5}]}, {"of": "Backwards from the path's end over saddle 1. ", "rates": [{"celsius": 300, "log10_per_second": {"r²SCAN+rVV10": 3.3, "HSE06-D3(BJ)": 4.4, "rev-vdW-DF2": 4.8, "RPBE": 4.0}, "spread_in_decades": 1.5}, {"celsius": 400, "log10_per_second": {"r²SCAN+rVV10": 4.7, "HSE06-D3(BJ)": 5.7, "rev-vdW-DF2": 6.0, "RPBE": 5.3}, "spread_in_decades": 1.3}, {"celsius": 500, "log10_per_second": {"r²SCAN+rVV10": 5.8, "HSE06-D3(BJ)": 6.6, "rev-vdW-DF2": 6.9, "RPBE": 6.3}, "spread_in_decades": 1.1}]}]}, "states": {"about": "All of these are r²SCAN+rVV10's, unless a key names another method. An atom's number is its place in the cell, and a bonded neighbour is any atom within about 1.3 times the sum of the covalent radii, which at a saddle can be a mere contact. Energies count from the surface before the step, with any arriving gas far away. An imaginary wavenumber is from DFT's curvature along a direction that the optimiser's model gave, so its size is a lower limit. Bader's charges are left out where their basins were doubtful, and on a slab with covalent bonds between like atoms, where their signs can mislead. Löwdin's are on another scale, and are too positive by the electrons that their orbitals miss, as their mean shows. Atoms' moments are Hirshfeld's. A slab's gap and edges are those of the whole thin slab at its k-points, surface states and underside included, so they aren't the material's own. Those points omit Γ, so they can overstate even the slab's gap, and serve only to compare states. The dipole is the whole cell's, and is positive where its positive end is on top.", "in_order": [{"state": "the surface before the step", "is": "a minimum", "energy_eV": 0.0, "bonded_neighbours_Å": {"Ge7": "Ge19 2.51, Ge8 2.55, Ge23 2.56, Sb145 2.68", "Sb145": "Ge11 2.65, Ge7 2.68, Ge23 2.70"}, "loewdin_charges_e": {"Ge7": 0.04, "Sb145": 0.2, "mean of all atoms": 0.03}, "moments_muB": {"cell": 1.0, "Ge12": 0.51}, "gap_eV": {"r²SCAN+rVV10": 0.57, "HSE06-D3(BJ)": 0.89}, "band_edges_from_the_vacuum_eV": {"r²SCAN+rVV10": {"highest_filled": -4.94, "lowest_empty": -4.37}, "HSE06-D3(BJ)": {"highest_filled": -5.02, "lowest_empty": -4.13}}, "dipole_e_Å": -0.08}, {"state": "the path's start", "is": "a minimum", "energy_eV": 0.0}, {"state": "saddle 1", "is": "a saddle", "energy_eV": 0.84, "imaginary_wavenumber_per_cm": 76, "bonded_neighbours_Å": {"Ge7": "Ge8 2.45, Ge19 2.57, Sb145 2.50", "Sb145": "Ge7 2.50, Ge23 2.70, Ge19 3.19"}, "loewdin_charges_e": {"Ge7": 0.11, "Sb145": 0.21, "mean of all atoms": 0.03}, "moments_muB": {"cell": 1.0, "Sb145": 0.28, "Ge7": 0.2}, "gap_eV": {"r²SCAN+rVV10": 0.3, "HSE06-D3(BJ)": 0.53}, "dipole_e_Å": -0.09, "other_bonds_since_the_reactants": "Ge19–Sb145 formed, and Ge7–Ge23 and Ge11–Sb145 parted"}, {"state": "intermediate 1", "is": "a minimum", "energy_eV": 0.53, "other_bonds_since_the_reactants": "Ge19–Sb145 formed, and Ge7–Ge23 and Ge11–Sb145 parted"}, {"state": "saddle 2", "is": "a saddle", "energy_eV": 0.57, "imaginary_wavenumber_per_cm": 71, "bonded_neighbours_Å": {"Ge7": "Ge8 2.52, Ge19 2.93, Ge3 2.97, Sb145 2.60", "Sb145": "Ge7 2.60, Ge23 2.66, Ge19 2.72"}, "loewdin_charges_e": {"Ge7": 0.09, "Sb145": 0.15, "mean of all atoms": 0.03}, "moments_muB": {"cell": 1.0, "Ge8": 0.34, "Ge7": 0.22}, "gap_eV": {"r²SCAN+rVV10": 0.38, "HSE06-D3(BJ)": 0.63}, "dipole_e_Å": -0.07, "other_bonds_since_the_reactants": "Ge3–Ge7 and Ge19–Sb145 formed, and Ge7–Ge23 and Ge11–Sb145 parted"}, {"state": "intermediate 2", "is": "a minimum", "energy_eV": 0.49, "other_bonds_since_the_reactants": "Ge19–Sb145 formed, and Ge7–Ge19, Ge7–Ge23 and Ge11–Sb145 parted"}, {"state": "saddle 3", "is": "a saddle", "energy_eV": 0.52, "imaginary_wavenumber_per_cm": 63, "bonded_neighbours_Å": {"Ge7": "Ge8 2.41, Sb145 2.73", "Sb145": "Ge19 2.65, Ge23 2.68, Ge7 2.73"}, "loewdin_charges_e": {"Ge7": 0.06, "Sb145": 0.17, "mean of all atoms": 0.03}, "moments_muB": {"cell": 1.0, "Ge8": 0.22, "Ge7": 0.19, "Ge4": 0.14, "Sb145": 0.12}, "gap_eV": {"r²SCAN+rVV10": 0.32, "HSE06-D3(BJ)": 0.56}, "dipole_e_Å": -0.09, "other_bonds_since_the_reactants": "Ge19–Sb145 formed, and Ge7–Ge19, Ge7–Ge23 and Ge11–Sb145 parted"}, {"state": "the path's end", "is": "a minimum", "energy_eV": -0.26, "bonded_neighbours_Å": {"Ge7": "Ge8 2.51, Ge4 2.53, Ge20 2.64", "Sb145": "Ge19 2.66, Ge23 2.67, Ge8 2.72"}, "loewdin_charges_e": {"Ge7": 0.1, "Sb145": 0.15, "mean of all atoms": 0.03}, "moments_muB": {"cell": 1.0, "Ge7": 0.43, "Ge4": 0.11}, "gap_eV": {"r²SCAN+rVV10": 0.56, "HSE06-D3(BJ)": 0.82}, "dipole_e_Å": -0.12, "other_bonds_since_the_reactants": "Ge4–Ge7, Ge7–Ge20, Ge8–Sb145 and Ge19–Sb145 formed, and Ge7–Ge19, Ge7–Ge23, Ge7–Sb145 and Ge11–Sb145 parted"}]}, "structures": {"about": "Positions in Å of the reacting groups and the atoms that hold them, with the vacuum along +z. The slab is periodic in its plane, so two bonded atoms may be printed a cell apart. The minima and saddles are r²SCAN+rVV10's.", "the path's start": "Ge3 8.64 0.03 15.76; Ge4 11.02 0.02 14.91; Ge7 8.99 4.08 15.25; Ge8 11.49 4.01 15.78; Ge11 8.94 7.88 15.26; Ge19 8.11 1.96 14.21; Ge20 11.92 2.15 14.13; Ge23 8.06 5.97 13.80; Sb145 7.54 5.98 16.45", "saddle 1": "Ge3 8.64 -0.04 15.78; Ge4 11.01 -0.01 14.92; Ge7 9.41 3.58 15.57; Ge8 11.84 3.94 15.75; Ge11 8.61 8.04 15.76; Ge19 8.19 1.82 14.15; Ge20 11.99 2.08 14.07; Ge23 8.00 6.21 14.13; Sb145 7.03 4.31 15.78", "saddle 2": "Ge3 8.68 0.07 15.77; Ge4 11.05 -0.05 14.90; Ge7 9.71 2.79 16.35; Ge8 11.88 3.91 15.71; Ge11 8.60 8.00 15.74; Ge19 8.08 1.90 14.09; Ge20 11.98 2.05 14.06; Ge23 8.06 6.14 14.13; Sb145 7.52 4.04 15.67", "saddle 3": "Ge3 8.50 -0.02 15.73; Ge4 10.94 0.11 15.03; Ge7 10.23 2.68 16.81; Ge8 11.65 4.04 15.42; Ge11 8.57 7.98 15.76; Ge19 8.04 1.85 14.10; Ge20 11.96 2.08 14.00; Ge23 8.14 6.06 14.17; Sb145 8.04 3.91 15.76", "the path's end": "Ge3 8.53 0.03 15.78; Ge4 11.07 0.09 15.21; Ge7 12.31 1.94 16.41; Ge8 11.18 3.89 15.31; Ge11 8.56 7.99 15.72; Ge19 8.05 1.87 14.14; Ge20 11.89 2.01 13.80; Ge23 8.12 6.09 14.12; Sb145 8.49 3.98 15.71"}, "run_times": ["relaxations with the learned potential PET-MAD and D3(BJ), 5 runs (145 atoms): 52 to 248 s each on 8 vCPUs (AMD EPYC, Intel Xeon).", "a run of our DFT code that needed more memory, 13 runs (145 atoms): 282 to 1,408 s each on 16 vCPUs (AMD EPYC, Intel Xeon).", "r²SCAN+rVV10 relaxation in our DFT code, with the learned potential PET-MAD choosing the steps, 7 runs (145 atoms): 211 to 1,207 s each on 32 vCPUs (AMD EPYC, Intel Xeon).", "r²SCAN+rVV10 single point in our DFT code, with a search for lower electronic states, 14 runs (145 atoms): 270 to 1,055 s each on 16 vCPUs (AMD EPYC, Intel Xeon).", "search for the step's paths with the learned potential PET-MAD and D3(BJ) (145 atoms): 5,634 s on 16 vCPUs (AMD EPYC).", "r²SCAN+rVV10 search for saddles and their ends in our DFT code, with the learned potential PET-MAD choosing the steps (145 atoms): 19,663 s on 32 vCPUs (AMD EPYC).", "rev-vdW-DF2 single point in our DFT code, with a search for lower electronic states (145 atoms): 340 s on 16 vCPUs (AMD EPYC).", "RPBE single point in our DFT code, with a search for lower electronic states (145 atoms): 255 s on 16 vCPUs (Intel Xeon).", "HSE06-D3(BJ) single point in our DFT code, with a search for lower electronic states (145 atoms): 36 s on one H200.", "rev-vdW-DF2 single points on 4 structures in our DFT code, with a search for lower electronic states (145 atoms): 1,875 s on 16 vCPUs (AMD EPYC).", "RPBE single points on 4 structures in our DFT code, with a search for lower electronic states (145 atoms): 1,750 s on 16 vCPUs (Intel Xeon).", "HSE06-D3(BJ) single points on 4 structures in our DFT code, with a search for lower electronic states (145 atoms): 144 s on one H200.", "r²SCAN+rVV10 force constants by finite differences in our DFT code, 5 runs (145 atoms): 1,441 to 1,818 s each on 32 vCPUs (AMD EPYC, Intel Xeon)."]}